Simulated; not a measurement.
{"subject": "Diffusion of As in place of Si, with one Si vacancy, along the coincidence interface of tetragonal MoSi2(110) with O-terminated α-quartz SiO2(0001)", "series": ["Vacancies, alone or with a guest, diffusing along the coincidence interface of tetragonal MoSi2(110) with O-terminated α-quartz SiO2(0001), in which the moving element changes", "Diffusion of As in place of Si, with one Si vacancy, along interfaces of MoSi2 (C11b), in which the liner or cap changes"], "method": "Plane-wave PAW r²SCAN, at a cutoff of 540 eV, with no spin–orbit coupling, zero-point energy, tunnelling or entropy. The periodic cell has 260 sites and one defect, 13.6 Å from its images. Its size is fixed, as are the atoms at its second interface, 11.6 Å away. The perfect crystal's cell has 81 sites, and meshes that are about as dense. The perfect crystal's lowest form was also relaxed in r²SCAN in a cell of 432 sites. That changes its lowest energy by -0.36 eV in r²SCAN, -0.28 eV in PBEsol and -0.29 eV in RPBE, and the segregation energies count from there. The perfect crystal's barriers are still the smaller cell's. A learned potential proposed the defect's forms and the hops between them, some of several atoms at once, from 4.5 Å into the MoSi2, where heights are negative, to 1.0 Å beyond the interface. Any Si site of the SiO2 in that zone counted as the wire's do. The guest wasn't tried on the other sites of the SiO2 or inside that, where it may lie lower. An optimiser of ours then relaxed on r²SCAN's forces the forms that might be lowest, and the forms and saddles of the lowest routes, aiming at 0.03 eV/Å, on 2 k-points and with a Gaussian smearing of 0.25 eV. Those runs had no spin. It passed by those of the host's hops that the potential, corrected by the case's DFT results, put about 0.3 eV or more under their route's top. For some lesser hop it found only a path that stays under the route's top, and no saddle. Hops in which atoms pass from site to site in a ring round the cell, or that take an antisite about half its width from the rest of the defect, were left out. Each relaxed hop was traced from end to end, in steps that move no atom by more than about 1 Å, so a short one may have no points but its ends and its top. No frequencies were calculated. Each energy is a single point on 16 k-points, with a search for lower electronic states, extrapolated from a smearing of 0.15 eV. There the program solves a few k-points and interpolates to the rest, and the search's trials take a coarser mesh. The other methods are such single points on r²SCAN's deciding structures, on 16 k-points, scaled to their own volume of MoSi2: PBEsol (510 eV, lengths × 0.9978) and RPBE (510 eV, lengths × 1.0101). Lengths, charges and moments are r²SCAN's. A route is a chain of hops that carries As on without end, at least partly along the named direction, and its migration barrier is its highest point over that defect's lowest form. A guest and its vacancy or extra atom travel together, within about half the cell's width, so routes on which they part are left out. Of the host's atoms only Si was sent from site to site, so forms and routes with antisites weren't sought, though any that turned up count. They could raise or lower the barrier. Each migration barrier counts from the lowest state in its own cell, so where the interface binds the mover it can have a higher one than the crystal and still carry more.", "known_errors": "In random cases without a gap, a second search, twice as hard and on another potential, changed the easiest direction's value by 0.03 eV on average (2% of the mean value), and by over 0.1 eV in 4 of 32, and the other direction's by 0.02 eV on average (1% of the mean value), and by over 0.1 eV in 3 of 32. In tests, mostly of metals' grain boundaries, a new search in a cell of about twice the area changed the easiest direction's value by 0.15 eV on average (8% of the mean value), and by over 0.1 eV in 7 of 12, and the other direction's by 0.13 eV on average (6% of the mean value), and by over 0.1 eV in 3 of 11. One ordered boundary or interface at 0 K isn't a real one, which is more disordered and has many routes. In MoSi2 and WSi2 a defect's energy can converge slowly with the cell's size. So a weak binding's sign may differ at a lower coverage. ", "lab_check": "This sort missed its lab check, of activation energies along wires' interfaces. Differences between liners or caps were off by 0.39 eV, or 128% of their measured size. Real liners and caps are often amorphous, and ours are crystals.", "clean_interface": {"method": "r²SCAN", "surface_cells_of_wire_and_partner": [9, 7], "angle_between_their_shortest_lattice_vectors_deg": 19.0, "wire_strain_percent": 0, "partner_principal_strains_percent": [4.4, 4.0], "wire_thickness_A": 11.6, "partner_thickness_A": 11.3, "wire_atoms_in_a_full_layer": 27, "wire_atoms_added_at_the_interface": 6, "wires_outer_layers": [{"atoms": 6, "spacing_from_the_partners_first_layer_A": 0.84}, {"atoms": 27, "spacing_from_the_partners_first_layer_A": 2.99}], "pairs_across_the_interface": {"Mo-O": {"shortest_A": 1.95, "within_2.64_A": {"pairs_per_nm2": 2.5, "mean_A": 2.26}}, "Mo-Si": {"shortest_A": 3.43}, "Si-O": {"shortest_A": 1.62, "within_2.12_A": {"pairs_per_nm2": 7.5, "mean_A": 1.64}}, "Si-Si": {"shortest_A": 2.95}}, "work_of_parting_one_layer_within_the_wire_J_m2": 3.98, "partner": "Every layer of it has distorted, by 0.36 to 0.96 Å.", "found_by": "learned potentials' searches over translations and the number of the wire's formula units, with the lowest forms relaxed in r²SCAN. The orientation and termination were chosen, and the interface was kept sharp.", "antisites": "The clean interface already has Mo on a site of the crystal's Si (1.3 Å from the plane). Sites here are named by their atoms in the clean cell. So a guest or vacancy in such an atom's place is really on the other sublattice, and its binding includes that antisite's removal, while the other element in its place restores the crystal's order."}, "in_the_perfect_crystal": [{"defect": "As in place of Si, with one Si vacancy", "searched": {"PET-MAD": {"starts": 42, "forms": 11, "paths": 16}, "r²SCAN": {"forms": 3, "paths": 2}}, "forms": [{"form": "A", "As": {"neighbours_A": {"Mo": [2.57, 2.57, 2.57, 2.57, 2.78], "Si": [2.75, 2.75, 2.75, 2.75, 3.22, 3.22, 3.22, 3.22]}, "next_atom_beyond_those_A": 3.96, "Voronoi_volume_A3": 15.5, "from_the_nearest_Si_site_A": 0.18, "Bader_charge_e": -0.56}, "emptiest_Si_site_before_it_was_emptied": {"neighbours_A": {"Si": [2.58, 2.63, 2.63, 2.63, 2.63, 3.2, 3.2, 3.2, 3.2], "Mo": [2.6, 2.6, 2.6, 2.6, 2.62]}, "next_atom_beyond_those_A": 4.11, "Voronoi_volume_A3": 13.4}, "nearest_atom_to_that_site_now_A": 2.4, "As_to_that_A": 2.4, "over_the_lowest_form_eV": {"r²SCAN": 0.0}}, {"form": "B", "As": {"neighbours_A": {"Mo": [2.54, 2.61, 2.64, 2.64, 2.76], "Si": [2.63, 2.63, 2.69, 2.78, 3.04, 3.04, 3.32, 3.32]}, "next_atom_beyond_those_A": 4.07, "Voronoi_volume_A3": 15.3, "from_the_nearest_Si_site_A": 0.17, "Bader_charge_e": -0.5}, "emptiest_Si_site_before_it_was_emptied": {"neighbours_A": {"Si": [2.58, 2.63, 2.63, 2.63, 2.63, 3.2, 3.2, 3.2, 3.2], "Mo": [2.6, 2.6, 2.6, 2.6, 2.62]}, "next_atom_beyond_those_A": 4.11, "Voronoi_volume_A3": 13.4}, "nearest_atom_to_that_site_now_A": 2.45, "As_to_that_A": 2.46, "over_the_lowest_form_eV": {"r²SCAN": 0.18}}, {"form": "C", "As": {"neighbours_A": {"Mo": [2.58, 2.58, 2.63, 2.63, 2.64], "Si": [2.63, 2.64, 2.64, 2.71, 2.71, 3.21, 3.21, 3.33]}, "next_atom_beyond_those_A": 3.99, "Voronoi_volume_A3": 14.0, "from_the_nearest_Si_site_A": 0.06, "Bader_charge_e": -0.58}, "emptiest_Si_site_before_it_was_emptied": {"neighbours_A": {"Si": [2.58, 2.63, 2.63, 2.63, 2.63, 3.2, 3.2, 3.2, 3.2], "Mo": [2.6, 2.6, 2.6, 2.6, 2.62]}, "next_atom_beyond_those_A": 4.11, "Voronoi_volume_A3": 13.4}, "nearest_atom_to_that_site_now_A": 2.46, "As_to_that_A": 3.14, "over_the_lowest_form_eV": {"r²SCAN": 0.35}}], "main_hops": [{"hop": 1, "between_forms": ["B", "B"], "atoms_that_move_A": [["As", 2.3]], "As_at_the_top": {"neighbours_A": {"Mo": [2.4, 2.4], "Si": [2.45, 2.46]}, "next_atom_beyond_those_A": 2.91, "Voronoi_volume_A3": 16.9, "Bader_charge_e": -0.5}, "top_over_its_two_ends_eV": {"r²SCAN": [0.63, 0.63]}, "top_over_the_lowest_form_eV": {"r²SCAN": 0.81}}, {"hop": 2, "between_forms": ["B", "C"], "atoms_that_move_A": [["Si", 2.43]], "Si_at_the_top": {"neighbours_A": {"Mo": [2.37, 2.4], "Si": [2.38, 2.4]}, "next_atom_beyond_those_A": 2.85, "Voronoi_volume_A3": 16.5, "Bader_charge_e": 0.03}, "top_over_its_two_ends_eV": {"r²SCAN": [0.73, 0.56]}, "top_over_the_lowest_form_eV": {"r²SCAN": 0.91}}], "lowest_route_in_any_direction": {"hops_in_a_repeat": 10, "repeat_A": 4.53, "highest_hop": 2, "migration_barrier_eV": {"r²SCAN": 0.91, "PBEsol": 0.91, "RPBE": 0.83}}}], "at_the_interface": [{"defect": "As in place of Si, with one Si vacancy", "searched": {"PET-MAD": {"starts": 292, "forms": 330, "paths": 351}, "r²SCAN": {"forms": 121, "paths": 56, "further_tops_looked_at": 49}}, "forms": [{"form": "A", "As": {"height_A": -1.57, "neighbours_A": {"Mo": [2.6, 2.66, 2.68, 2.69, 2.87], "Si": [2.64, 2.7]}, "next_atom_beyond_those_A": 3.22, "Voronoi_volume_A3": 20.3, "from_the_nearest_Si_site_A": 0.15, "Bader_charge_e": -0.57}, "emptiest_Si_site_before_it_was_emptied": {"height_A": -1.78, "neighbours_A": {"Mo": [2.58, 2.58, 2.59, 2.61], "Si": [2.58, 2.6, 2.63, 2.69]}, "next_atom_beyond_those_A": 3.07, "Voronoi_volume_A3": 15.8}, "nearest_atom_to_that_site_now_A": 2.54, "As_to_that_A": 2.68, "over_the_lowest_form_eV": {"r²SCAN": 0.0}}, {"form": "B", "As": {"height_A": -1.64, "neighbours_A": {"Mo": [2.57, 2.65, 2.67, 2.68], "Si": [2.6, 2.67, 2.83]}, "next_atom_beyond_those_A": 3.19, "Voronoi_volume_A3": 19.4, "from_the_nearest_Si_site_A": 0.11, "Bader_charge_e": -0.47}, "emptiest_Si_site_before_it_was_emptied": {"height_A": -1.78, "neighbours_A": {"Mo": [2.58, 2.58, 2.59, 2.61], "Si": [2.58, 2.6, 2.63, 2.69]}, "next_atom_beyond_those_A": 3.07, "Voronoi_volume_A3": 15.8}, "nearest_atom_to_that_site_now_A": 2.54, "As_to_that_A": 2.55, "over_the_lowest_form_eV": {"r²SCAN": 0.01}}, {"form": "C", "As": {"height_A": -1.68, "neighbours_A": {"Mo": [2.53, 2.61, 2.62, 2.68, 2.86], "Si": [2.71, 2.87, 3.14, 3.17]}, "next_atom_beyond_those_A": 3.28, "Voronoi_volume_A3": 18.3, "from_the_nearest_Si_site_A": 0.19, "Bader_charge_e": -0.59}, "emptiest_Si_site_before_it_was_emptied": {"height_A": -1.81, "neighbours_A": {"Si": [2.5, 2.58, 2.62, 2.8, 2.81, 3.11, 3.17], "Mo": [2.54, 2.54, 2.57, 2.63], "O": [2.86]}, "next_atom_beyond_those_A": 3.69, "Voronoi_volume_A3": 14.6}, "nearest_atom_to_that_site_now_A": 2.47, "As_to_that_A": 2.48, "over_the_lowest_form_eV": {"r²SCAN": 0.05}}, {"form": "D", "As": {"height_A": -1.76, "neighbours_A": {"Mo": [2.58, 2.61, 2.63, 2.65], "Si": [2.59, 2.71, 2.77, 2.95, 3.09], "O": [2.94]}, "next_atom_beyond_those_A": 3.24, "Voronoi_volume_A3": 17.1, "from_the_nearest_Si_site_A": 0.11, "Bader_charge_e": -0.46}, "emptiest_Si_site_before_it_was_emptied": {"height_A": -1.81, "neighbours_A": {"Si": [2.5, 2.58, 2.62, 2.8, 2.81, 3.11, 3.17], "Mo": [2.54, 2.54, 2.57, 2.63], "O": [2.86]}, "next_atom_beyond_those_A": 3.69, "Voronoi_volume_A3": 14.6}, "nearest_atom_to_that_site_now_A": 2.41, "As_to_that_A": 2.41, "over_the_lowest_form_eV": {"r²SCAN": 0.18}}, {"form": "E", "As": {"height_A": -1.97, "neighbours_A": {"Si": [2.51, 2.66, 2.77, 2.99, 2.99, 3.03], "Mo": [2.52, 2.58, 2.65, 2.66], "O": [3.07]}, "next_atom_beyond_those_A": 3.79, "Voronoi_volume_A3": 16.4, "from_the_nearest_Si_site_A": 0.17, "Bader_charge_e": -0.46}, "emptiest_Si_site_before_it_was_emptied": {"height_A": -4.04, "neighbours_A": {"Si": [2.56, 2.6, 2.61, 2.61, 2.64, 3.11, 3.16, 3.19, 3.23], "Mo": [2.56, 2.6, 2.61, 2.62, 2.63]}, "next_atom_beyond_those_A": 4.08, "Voronoi_volume_A3": 13.2}, "nearest_atom_to_that_site_now_A": 2.39, "As_to_that_A": 2.39, "over_the_lowest_form_eV": {"r²SCAN": 1.96}}, {"form": "F", "As": {"height_A": -3.94, "neighbours_A": {"Mo": [2.55, 2.62, 2.62, 2.7, 2.71], "Si": [2.65, 2.67, 2.71, 2.74, 3.01, 3.15, 3.27, 3.32]}, "next_atom_beyond_those_A": 3.98, "Voronoi_volume_A3": 15.3, "from_the_nearest_Si_site_A": 0.12, "Bader_charge_e": -0.51}, "emptiest_Si_site_before_it_was_emptied": {"height_A": -4.01, "neighbours_A": {"Mo": [2.55, 2.61, 2.61, 2.61, 2.61], "Si": [2.61, 2.61, 2.63, 2.64, 2.64, 3.18, 3.19, 3.21, 3.27]}, "next_atom_beyond_those_A": 4.07, "Voronoi_volume_A3": 13.4}, "nearest_atom_to_that_site_now_A": 2.44, "As_to_that_A": 2.53, "over_the_lowest_form_eV": {"r²SCAN": 2.13}}, {"form": "G", "As": {"height_A": -4.01, "neighbours_A": {"Mo": [2.56, 2.59, 2.61, 2.65, 2.71], "Si": [2.64, 2.66, 2.73, 2.75]}, "next_atom_beyond_those_A": 3.04, "Voronoi_volume_A3": 15.2, "from_the_nearest_Si_site_A": 0.12, "Bader_charge_e": -0.54}, "emptiest_Si_site_before_it_was_emptied": {"height_A": -3.94, "neighbours_A": {"Mo": [2.58, 2.59, 2.6, 2.61, 2.66], "Si": [2.6, 2.62, 2.63, 2.64, 2.65, 3.15, 3.17, 3.24, 3.27]}, "next_atom_beyond_those_A": 4.0, "Voronoi_volume_A3": 13.5}, "nearest_atom_to_that_site_now_A": 2.45, "As_to_that_A": 2.52, "over_the_lowest_form_eV": {"r²SCAN": 2.21}}], "main_hops": [{"hop": 1, "between_forms": ["one that isn't listed", "one that isn't listed"], "atoms_that_move_A": [["Si", 2.55], ["Si", 2.5]], "Si_at_the_top": {"height_A": -4.4, "neighbours_A": {"Si": [2.37, 2.41], "Mo": [2.4, 2.4]}, "next_atom_beyond_those_A": 2.72, "Voronoi_volume_A3": 16.0, "Bader_charge_e": 0.01, "moment_muB": 0.01}, "top_over_the_lowest_form_eV": {"r²SCAN": 2.76}}, {"hop": 2, "between_forms": ["G", "F"], "atoms_that_move_A": [["As", 2.4]], "As_at_the_top": {"height_A": -3.64, "neighbours_A": {"Mo": [2.4, 2.41, 2.74], "Si": [2.48, 2.54, 2.89, 2.95]}, "next_atom_beyond_those_A": 3.17, "Voronoi_volume_A3": 16.9, "Bader_charge_e": -0.51}, "top_over_its_two_ends_eV": {"r²SCAN": [0.67, 0.75]}, "top_over_the_lowest_form_eV": {"r²SCAN": 2.88}}, {"hop": 3, "between_forms": ["one that isn't listed", "one that isn't listed"], "atoms_that_move_A": [["Si", 2.46]], "Si_at_the_top": {"height_A": -3.62, "neighbours_A": {"Mo": [2.39, 2.4, 2.85, 2.9], "Si": [2.47, 2.82, 2.87], "As": [2.58]}, "next_atom_beyond_those_A": 3.4, "Voronoi_volume_A3": 16.7, "Bader_charge_e": 0.04}, "top_over_the_lowest_form_eV": {"r²SCAN": 2.88}}, {"hop": 4, "between_forms": ["E", "D"], "atoms_that_move_A": [["Si", 2.55], ["Si", 2.52]], "Si_at_the_top": {"height_A": -4.38, "neighbours_A": {"Si": [2.38, 2.42], "Mo": [2.38, 2.41]}, "next_atom_beyond_those_A": 2.71, "Voronoi_volume_A3": 16.1, "Bader_charge_e": 0.02, "moment_muB": 0.0}, "top_over_its_two_ends_eV": {"r²SCAN": [0.94, 2.71]}, "top_over_the_lowest_form_eV": {"r²SCAN": 2.9}}], "lowest_route_along_[-111]": {"hops_in_a_repeat": 37, "repeat_A": {"[-111]": 6.81, "the normal to [-111]": 11.76}, "highest_hop": 4, "migration_barrier_eV": {"r²SCAN": 2.9, "PBEsol": 2.75, "RPBE": 2.77}}, "lowest_route_along_the_normal_to_[-111]": {"hops_in_a_repeat": 37, "repeat_A": {"[-111]": 6.81, "the normal to [-111]": 11.76}, "highest_hop": 4, "migration_barrier_eV": {"r²SCAN": 2.9, "PBEsol": 2.75, "RPBE": 2.77}}}], "result": {"in the perfect crystal": {"migration_barrier_eV": {"r²SCAN": 0.91, "PBEsol": 0.91, "RPBE": 0.83}}, "along [-111]": {"migration_barrier_eV": {"r²SCAN": 2.9, "PBEsol": 2.75, "RPBE": 2.77}}, "along the normal to [-111]": {"migration_barrier_eV": {"r²SCAN": 2.9, "PBEsol": 2.75, "RPBE": 2.77}}, "segregation_energy_eV_negative_if_bound": {"r²SCAN": -1.39, "PBEsol": -1.32, "RPBE": -1.44}, "easiest_top_over_the_lowest_state_in_the_perfect_crystal_eV": {"r²SCAN": 1.5, "PBEsol": 1.43, "RPBE": 1.33}, "easiest_direction_less_the_perfect_crystal_eV": {"r²SCAN": 1.99, "PBEsol": 1.84, "RPBE": 1.94}, "agreement": "The methods agree on the sign. In r²SCAN, PBEsol and RPBE the migration barrier is higher along the interface. They span 0.15 eV, or 8% of the largest.", "with_the_segregation_energy_counted": {"about": "That difference plus the segregation energy is the change in the activation energy of the flux that this defect carries, while it's dilute and in equilibrium with the perfect crystal. A strongly bound one soon fills its sites, and then gains less. Another defect may carry more.", "easiest_direction_less_the_perfect_crystal_eV": {"r²SCAN": 0.59, "PBEsol": 0.52, "RPBE": 0.5}, "agreement": "The methods agree on the sign. In r²SCAN, PBEsol and RPBE that flux has a higher activation energy along the interface. They span 0.09 eV, or 15% of the largest."}, "log10_rates": {"about": "The common logarithm of (kT/h) exp(−E/kT), per second, with that migration barrier as E. The prefactor is assumed, and entropies and correlation are left out, so it may be off by a few powers of ten. It's for a defect that is already there.", "at_100_C": {"easiest direction": {"r²SCAN": -26.3, "PBEsol": -24.3, "RPBE": -24.5, "spread": 2.0}, "perfect crystal": {"r²SCAN": 0.6, "PBEsol": 0.6, "RPBE": 1.7, "spread": 1.1}}, "at_400_C": {"easiest direction": {"r²SCAN": -8.6, "PBEsol": -7.4, "RPBE": -7.6, "spread": 1.2}, "perfect crystal": {"r²SCAN": 6.3, "PBEsol": 6.3, "RPBE": 6.9, "spread": 0.6}}}}, "structures": {"of": "As in place of Si, with one Si vacancy, at the interface, relaxed in r²SCAN", "cell_A": [[13.5521, 0.0, 0.0], [6.7438, 11.755, 0.0], [-0.2335, 0.089, 22.9267]], "interface_at_z_A": 11.46, "symbols": "Mo Mo Mo Mo Mo Mo Mo Mo Mo O O O O O O O O O O O O O O Si Si Si Si Si Si Si Si Si Si Si Si Si Si Si Si Si Si Si Si Si Si Si Si Si Mo Mo Mo Mo Mo Mo Mo Mo Mo Mo Mo Mo Mo Mo Mo Mo Mo Mo Mo Mo Mo Mo Mo Mo Mo Mo Mo Mo Mo Mo Mo Mo Mo Mo Mo Mo O O O O O O O O O O O O O O O O O O O O O O O O O O O O O O O O O O O O O O O O O O O O O O O O O O O O O O O O O O O O O O O O O O O O O O Mo Mo Si Si Si Si Si Si Si Si Si Si Si Si Si Si Si Si Si Si Si Si Si Si Si Si Si Si Si Si Si Si Si Si Si Si Si Si Si Si Si Si Si Si Si Si Si Si Si Si Si Si Si Si Si Si Si Si Si Si Si Si Si Si Si Si Si Si Si Si Si Si Si Si Si Si Si Si Si Si Si Si Si Si Si Si Si Si Si Si Si Si Si Si Si Si Si Si Si Si Si Si Si Si As", "lowest_form_A": [[9.69, 11.63, 0.64], [14.15, 11.67, 0.77], [5.17, 3.84, 0.82], [18.68, 11.58, 0.72], [9.67, 3.85, 0.74], [7.37, 7.8, 0.74], [14.16, 3.92, 0.7], [11.91, 7.84, 0.81], [16.52, 7.82, 0.68], [17.23, 10.8, 21.85], [2.8, 5.29, 21.49], [13.62, 8.91, 21.53], [11.55, 3.5, 20.9], [8.48, 7.14, 22.01], [7.43, 2.56, 21.69], [2.37, 0.24, 21.64], [16.38, 7.92, 21.61], [1.94, 2.75, 22.06], [11.59, 6.01, 21.66], [11.33, 1.36, 22.0], [6.74, 5.06, 21.74], [12.47, 11.17, 21.88], [7.2, 9.37, 21.97], [5.21, 1.28, 0.84], [2.94, 2.71, 0.67], [9.55, 1.26, 0.92], [7.4, 2.48, 0.44], [7.38, 5.06, 0.49], [5.2, 6.38, 0.85], [13.56, 1.62, 1.1], [11.52, 3.01, 22.49], [11.93, 5.32, 0.37], [9.69, 6.48, 0.52], [9.78, 9.14, 0.86], [7.35, 10.4, 0.46], [16.52, 5.21, 0.25], [14.22, 6.48, 0.78], [14.21, 8.98, 0.28], [11.92, 10.47, 0.47], [18.68, 9.07, 0.96], [16.35, 10.42, 0.34], [10.86, 0.27, 20.84], [16.52, 6.66, 20.63], [13.0, 10.16, 20.71], [11.74, 5.02, 20.39], [7.98, 8.31, 20.95], [7.0, 3.8, 20.74], [2.15, 1.63, 20.87], [10.79, 9.74, 3.02], [15.33, 9.73, 3.01], [6.29, 1.89, 3.01], [6.3, 9.72, 3.01], [10.84, 1.88, 2.98], [8.56, 5.83, 2.94], [1.8, 1.89, 2.88], [13.07, 5.84, 2.96], [4.04, 5.83, 3.01], [11.93, 7.76, 5.23], [16.45, 7.77, 5.25], [14.18, 11.69, 5.23], [7.42, 7.77, 5.23], [18.7, 11.69, 5.23], [9.7, 3.86, 5.21], [9.65, 11.71, 5.2], [14.2, 3.85, 5.19], [5.16, 3.86, 5.22], [13.07, 5.79, 7.52], [4.02, 5.82, 7.47], [15.32, 9.75, 7.48], [8.54, 5.78, 7.45], [6.28, 9.72, 7.47], [10.81, 1.92, 7.45], [10.79, 9.74, 7.45], [1.78, 1.9, 7.44], [6.3, 1.89, 7.46], [14.29, 3.8, 9.76], [5.15, 3.85, 9.62], [16.46, 7.84, 9.7], [9.73, 3.77, 9.86], [7.4, 7.78, 9.73], [18.72, 11.72, 9.65], [11.97, 7.77, 9.67], [9.6, 11.67, 9.63], [14.14, 11.73, 9.69], [15.78, 9.64, 12.93], [15.34, 4.92, 13.1], [11.4, 8.14, 13.21], [9.88, 3.77, 11.92], [6.28, 6.68, 12.89], [5.46, 1.3, 12.53], [0.9, 0.02, 12.76], [18.26, 8.84, 12.51], [3.58, 3.25, 12.3], [13.64, 6.98, 12.75], [12.55, 1.94, 12.56], [8.73, 5.96, 12.83], [7.7, 0.25, 13.23], [9.65, 10.19, 12.79], [16.51, 11.42, 14.69], [15.33, 6.95, 14.73], [11.5, 10.32, 14.58], [10.62, 4.82, 14.26], [6.69, 8.83, 14.29], [5.54, 3.37, 14.1], [14.39, 1.86, 14.54], [4.43, 7.36, 14.64], [3.51, 1.59, 14.3], [13.23, 5.26, 14.66], [12.4, 0.12, 14.45], [8.21, 3.66, 14.06], [14.18, 10.08, 14.92], [9.38, 8.58, 14.76], [18.16, 10.53, 16.5], [3.4, 5.74, 16.41], [12.51, 8.94, 16.51], [11.9, 3.86, 16.37], [7.64, 7.38, 16.23], [6.99, 2.31, 16.02], [2.32, 0.65, 16.42], [16.56, 8.38, 16.56], [2.45, 3.29, 16.0], [11.44, 6.49, 16.15], [10.91, 1.39, 16.23], [6.69, 4.93, 15.82], [12.7, 11.63, 16.44], [7.87, 10.04, 16.28], [16.25, 10.34, 18.29], [14.84, 4.85, 17.73], [10.73, 8.05, 18.15], [10.0, 3.12, 17.99], [6.1, 6.3, 17.99], [5.4, 1.77, 18.09], [7.26, 11.64, 18.18], [4.9, 8.71, 18.35], [3.76, 3.87, 18.19], [13.25, 7.0, 17.99], [12.48, 2.06, 18.2], [8.62, 5.36, 17.54], [7.92, 0.77, 17.91], [9.7, 10.52, 18.16], [9.57, 0.62, 19.94], [15.38, 6.7, 19.47], [11.72, 9.82, 19.77], [10.56, 5.31, 19.3], [6.86, 7.82, 19.92], [5.61, 3.51, 20.0], [0.76, 1.68, 20.03], [4.43, 6.67, 19.93], [3.43, 1.95, 19.92], [13.21, 5.13, 19.75], [18.9, 11.81, 19.9], [8.22, 4.05, 19.72], [14.14, 10.84, 19.8], [9.25, 8.91, 20.18], [12.06, 2.35, 10.73], [5.24, 9.06, 10.19], [13.07, 11.02, 2.9], [4.03, 0.56, 2.94], [17.55, 11.03, 2.89], [8.54, 0.55, 3.0], [8.57, 3.21, 2.91], [6.31, 4.48, 2.93], [8.55, 11.04, 2.89], [13.07, 0.47, 3.06], [13.05, 3.31, 2.93], [10.81, 4.5, 2.86], [10.82, 7.13, 2.94], [8.52, 8.41, 2.94], [4.05, 3.23, 2.96], [15.31, 4.53, 2.9], [15.35, 7.15, 2.92], [13.06, 8.45, 2.92], [6.31, 7.11, 2.98], [17.54, 8.42, 3.02], [14.2, 9.09, 5.2], [11.93, 10.38, 5.22], [5.16, 9.08, 5.24], [16.43, 10.37, 5.21], [9.72, 1.26, 5.2], [7.44, 2.55, 5.22], [9.68, 9.08, 5.21], [7.41, 10.37, 5.24], [0.67, 1.26, 5.2], [11.94, 2.56, 5.21], [11.94, 5.17, 5.23], [9.66, 6.45, 5.18], [5.19, 1.25, 5.18], [2.9, 2.55, 5.18], [2.9, 5.17, 5.23], [14.18, 6.47, 5.18], [7.45, 5.16, 5.22], [5.15, 6.46, 5.21], [15.33, 7.14, 7.44], [13.05, 8.43, 7.49], [6.29, 7.12, 7.48], [17.62, 8.46, 7.55], [17.58, 11.05, 7.49], [8.57, 0.6, 7.46], [10.78, 7.11, 7.47], [8.56, 8.38, 7.52], [8.52, 11.01, 7.47], [13.06, 0.6, 7.46], [13.06, 3.19, 7.51], [10.78, 4.5, 7.58], [13.05, 11.04, 7.5], [4.04, 0.58, 7.41], [4.06, 3.21, 7.45], [15.32, 4.49, 7.53], [8.58, 3.21, 7.51], [6.3, 4.5, 7.48], [2.96, 5.26, 9.78], [14.26, 6.5, 9.68], [7.45, 5.14, 9.7], [5.14, 6.46, 9.7], [14.18, 9.14, 9.75], [16.44, 10.47, 9.74], [9.74, 9.03, 9.74], [16.65, 8.73, 11.92], [14.19, 1.25, 9.64], [9.77, 1.3, 9.7], [11.84, 10.38, 9.74], [5.13, 1.25, 9.63], [8.97, 11.35, 11.9], [2.93, 2.45, 9.64], [6.79, 0.56, 11.92], [7.37, 2.55, 9.71], [5.53, 7.92, 13.62], [4.53, 2.39, 13.32], [14.38, 6.02, 13.82], [13.42, 1.0, 13.55], [9.38, 4.51, 13.26], [15.25, 10.79, 13.94], [10.48, 9.31, 13.84], [17.89, 11.75, 15.46], [16.7, 7.1, 15.59], [12.73, 10.25, 15.62], [11.77, 5.11, 15.35], [7.89, 8.71, 15.39], [6.89, 3.56, 14.99], [2.26, 1.84, 15.32], [17.35, 9.49, 17.45], [2.72, 4.43, 17.1], [11.97, 7.59, 17.21], [11.32, 2.61, 17.2], [7.27, 5.98, 16.91], [6.56, 1.2, 17.13], [8.49, 11.15, 17.27], [5.56, 7.39, 19.05], [4.54, 2.76, 19.06], [14.18, 5.93, 18.74], [13.25, 0.94, 19.08], [9.35, 4.45, 18.65], [15.34, 11.5, 18.97], [10.35, 9.34, 19.07], [7.62, 6.72, 11.93], [12.35, 7.63, 12.0], [7.39, 10.38, 9.73], [15.72, 4.01, 11.8], [12.03, 5.1, 9.9]], "top_of_the_easiest_route_A": [[9.69, 11.63, 0.64], [14.15, 11.67, 0.77], [5.17, 3.84, 0.82], [18.68, 11.58, 0.72], [9.67, 3.85, 0.74], [7.37, 7.8, 0.74], [14.16, 3.92, 0.7], [11.91, 7.84, 0.81], [16.52, 7.82, 0.68], [17.23, 10.8, 21.85], [2.8, 5.29, 21.49], [13.62, 8.91, 21.53], [11.55, 3.5, 20.9], [8.48, 7.14, 22.01], [7.43, 2.56, 21.69], [2.37, 0.24, 21.64], [16.38, 7.92, 21.61], [1.94, 2.75, 22.06], [11.59, 6.01, 21.66], [11.33, 1.36, 22.0], [6.74, 5.06, 21.74], [12.47, 11.17, 21.88], [7.2, 9.37, 21.97], [5.21, 1.28, 0.84], [2.94, 2.71, 0.67], [9.55, 1.26, 0.92], [7.4, 2.48, 0.44], [7.38, 5.06, 0.49], [5.2, 6.38, 0.85], [13.56, 1.62, 1.1], [11.52, 3.01, 22.49], [11.93, 5.32, 0.37], [9.69, 6.48, 0.52], [9.78, 9.14, 0.86], [7.35, 10.4, 0.46], [16.52, 5.21, 0.25], [14.22, 6.48, 0.78], [14.21, 8.98, 0.28], [11.92, 10.47, 0.47], [18.68, 9.07, 0.96], [16.35, 10.42, 0.34], [10.86, 0.27, 20.84], [16.52, 6.66, 20.63], [13.0, 10.16, 20.71], [11.74, 5.02, 20.39], [7.98, 8.31, 20.95], [7.0, 3.8, 20.74], [2.15, 1.63, 20.87], [10.79, 9.75, 3.02], [15.33, 9.73, 3.0], [6.3, 1.89, 3.0], [6.3, 9.73, 3.01], [10.83, 1.87, 2.98], [8.55, 5.83, 2.93], [1.8, 1.89, 2.88], [13.07, 5.84, 2.95], [4.03, 5.83, 3.01], [11.94, 7.76, 5.2], [16.45, 7.77, 5.24], [14.19, 11.69, 5.22], [7.41, 7.77, 5.23], [18.69, 11.69, 5.22], [9.69, 3.86, 5.19], [9.65, 11.73, 5.2], [14.18, 3.86, 5.17], [5.17, 3.84, 5.2], [13.08, 5.8, 7.46], [4.03, 5.88, 7.49], [15.31, 9.75, 7.48], [8.54, 5.79, 7.47], [6.28, 9.72, 7.49], [10.8, 1.93, 7.45], [10.79, 9.65, 7.45], [1.65, 1.91, 7.42], [6.38, 1.9, 7.49], [14.26, 3.83, 9.78], [5.16, 3.88, 9.71], [16.44, 7.84, 9.71], [9.74, 3.86, 9.79], [7.45, 7.73, 9.73], [18.7, 11.69, 9.65], [11.96, 7.72, 9.65], [9.58, 11.69, 9.65], [14.14, 11.74, 9.69], [15.8, 9.65, 12.94], [15.33, 4.93, 13.09], [11.36, 8.2, 13.16], [10.05, 3.7, 11.93], [6.35, 6.7, 12.95], [5.45, 1.3, 12.57], [0.84, 0.07, 12.73], [18.26, 8.81, 12.52], [3.59, 3.28, 12.26], [13.59, 6.98, 12.76], [12.48, 2.01, 12.6], [8.76, 5.88, 12.73], [7.71, 0.26, 13.22], [9.6, 10.25, 12.81], [16.49, 11.43, 14.71], [15.34, 6.96, 14.71], [11.47, 10.35, 14.58], [10.62, 4.82, 14.27], [6.67, 8.89, 14.32], [5.55, 3.4, 14.07], [14.36, 1.9, 14.53], [4.44, 7.35, 14.64], [3.47, 1.64, 14.28], [13.24, 5.26, 14.68], [12.37, 0.14, 14.45], [8.23, 3.63, 14.0], [14.16, 10.09, 14.9], [9.36, 8.6, 14.74], [18.16, 10.52, 16.49], [3.38, 5.72, 16.38], [12.49, 8.92, 16.47], [11.9, 3.84, 16.36], [7.64, 7.34, 16.16], [7.0, 2.25, 15.95], [2.3, 0.61, 16.36], [16.56, 8.37, 16.57], [2.43, 3.26, 16.04], [11.43, 6.46, 16.17], [10.9, 1.38, 16.26], [6.73, 4.88, 15.84], [12.68, 11.6, 16.48], [7.88, 9.98, 16.36], [16.24, 10.34, 18.28], [14.83, 4.88, 17.72], [10.71, 8.07, 18.14], [10.0, 3.13, 18.0], [6.11, 6.31, 17.96], [5.39, 1.81, 18.06], [7.27, 11.67, 18.17], [4.9, 8.72, 18.36], [3.74, 3.9, 18.21], [13.23, 7.02, 18.01], [12.47, 2.07, 18.22], [8.63, 5.38, 17.55], [7.91, 0.78, 17.91], [9.71, 10.55, 18.18], [9.57, 0.62, 19.93], [15.38, 6.71, 19.48], [11.72, 9.81, 19.78], [10.56, 5.32, 19.31], [6.86, 7.81, 19.92], [5.61, 3.5, 20.0], [0.76, 1.68, 20.04], [4.43, 6.67, 19.93], [3.43, 1.95, 19.92], [13.21, 5.13, 19.76], [18.9, 11.81, 19.91], [8.22, 4.06, 19.72], [14.14, 10.84, 19.8], [9.24, 8.91, 20.18], [11.97, 2.52, 10.79], [5.15, 9.14, 10.19], [13.07, 11.01, 2.91], [4.03, 0.56, 2.94], [17.55, 11.03, 2.89], [8.54, 0.55, 3.0], [8.57, 3.21, 2.91], [6.29, 4.48, 2.96], [8.56, 11.04, 2.92], [13.07, 0.47, 3.06], [13.04, 3.31, 2.92], [10.8, 4.51, 2.86], [10.81, 7.13, 2.94], [8.51, 8.41, 2.94], [4.05, 3.23, 2.96], [15.31, 4.54, 2.9], [15.36, 7.15, 2.93], [13.06, 8.45, 2.92], [6.31, 7.12, 2.98], [17.54, 8.42, 3.02], [14.19, 9.09, 5.2], [11.9, 10.4, 5.27], [5.16, 9.08, 5.25], [16.44, 10.36, 5.22], [9.71, 1.25, 5.2], [7.44, 2.56, 5.22], [9.67, 9.09, 5.21], [7.41, 10.37, 5.26], [0.65, 1.25, 5.19], [11.93, 2.56, 5.21], [11.93, 5.18, 5.2], [9.65, 6.46, 5.18], [5.24, 1.18, 5.14], [2.84, 2.61, 5.14], [2.92, 5.15, 5.28], [14.19, 6.46, 5.18], [7.43, 5.16, 5.21], [5.15, 6.45, 5.22], [15.32, 7.14, 7.45], [13.06, 8.43, 7.48], [6.29, 7.11, 7.5], [17.62, 8.44, 7.56], [17.58, 11.04, 7.5], [8.58, 0.6, 7.46], [10.79, 7.12, 7.43], [8.54, 8.42, 7.48], [8.59, 11.04, 7.48], [13.04, 0.59, 7.47], [13.03, 3.21, 7.52], [10.81, 4.49, 7.52], [13.0, 11.07, 7.51], [4.01, 1.78, 7.09], [15.35, 4.47, 7.52], [8.58, 3.23, 7.49], [6.2, 4.47, 7.51], [2.96, 5.23, 9.7], [14.19, 6.46, 9.69], [7.45, 5.13, 9.7], [5.13, 6.48, 9.77], [14.18, 9.15, 9.77], [16.4, 10.48, 9.75], [12.04, 5.08, 9.74], [9.73, 6.44, 9.67], [9.72, 9.05, 9.73], [16.66, 8.72, 11.94], [14.15, 1.26, 9.69], [9.8, 1.28, 9.72], [11.81, 10.34, 9.71], [8.92, 11.4, 11.89], [2.89, 2.55, 9.44], [6.77, 0.56, 11.93], [7.45, 2.59, 9.73], [5.55, 7.94, 13.64], [4.51, 2.41, 13.31], [14.36, 6.02, 13.82], [13.37, 1.05, 13.55], [9.43, 4.46, 13.21], [15.24, 10.79, 13.95], [10.45, 9.36, 13.82], [17.87, 11.75, 15.47], [16.7, 7.1, 15.58], [12.71, 10.25, 15.62], [11.78, 5.1, 15.36], [7.89, 8.71, 15.39], [6.91, 3.53, 14.96], [2.23, 1.84, 15.32], [17.35, 9.48, 17.45], [2.7, 4.44, 17.1], [11.95, 7.59, 17.2], [11.32, 2.61, 17.22], [7.27, 5.96, 16.89], [6.56, 1.2, 17.11], [8.5, 11.15, 17.28], [5.56, 7.39, 19.04], [4.54, 2.77, 19.05], [14.17, 5.94, 18.75], [13.24, 0.94, 19.08], [9.35, 4.46, 18.65], [15.33, 11.51, 18.96], [10.35, 9.35, 19.07], [7.64, 6.74, 11.92], [12.3, 7.6, 11.98], [7.39, 10.35, 9.77], [15.66, 3.96, 11.82], [5.08, 1.3, 9.63]]}, "run_times": ["search for forms and paths on the learned potential PET-MAD, 2 runs (259 atoms): 121 to 22,522 s each on 16 vCPUs (AMD EPYC, AMD EPYC 9755).", "r²SCAN relaxations of forms, paths and saddles in the DFT code, 30 runs (259 atoms): 19 to 390 s each on one H100.", "force constants on the learned potential PET-MAD, from which DFT's optimiser starts, 24 runs (259 atoms): 97 to 2,326 s each on 8 vCPUs (AMD EPYC 9755, Intel Xeon).", "search for forms and paths on the learned potential PET-MAD, 23 runs (80 to 259 atoms): 2 to 6,582 s each on 8 vCPUs (AMD EPYC, AMD EPYC 9755, Intel Xeon).", "r²SCAN single point, with a search for lower electronic states, in the DFT code, 14 runs (259 to 432 atoms): 54 to 115 s each on one H100.", "PBEsol stresses of the perfect crystal, for its lattice, in the DFT code (3 atoms): 20 s on 16 vCPUs (AMD EPYC).", "PBEsol single point, with a search for lower electronic states, in the DFT code, 6 runs (259 to 432 atoms): 22 to 40 s each on one H100.", "RPBE stresses of the perfect crystal, for its lattice, in the DFT code (3 atoms): 19 s on 16 vCPUs (AMD EPYC).", "RPBE single point, with a search for lower electronic states, in the DFT code, 6 runs (259 to 432 atoms): 21 to 66 s each on one H100.", "PBEsol single point, with a search for lower electronic states, in the DFT code (260 atoms): 483 s on 32 vCPUs (Intel Xeon).", "RPBE single point, with a search for lower electronic states, in the DFT code (260 atoms): 374 s on 32 vCPUs (AMD EPYC).", "r²SCAN relaxations of forms, paths and saddles in the DFT code, 4 runs (80 atoms): 269 to 587 s each on 8 vCPUs (AMD EPYC 9755).", "r²SCAN single point, with a search for lower electronic states, in the DFT code, 8 runs (80 to 81 atoms): 231 to 569 s each on 8 vCPUs (AMD EPYC, AMD EPYC 9755, Intel Xeon).", "PBEsol single point, with a search for lower electronic states, in the DFT code, 5 runs (80 to 81 atoms): 78 to 253 s each on 8 vCPUs (AMD EPYC, AMD EPYC 9755).", "RPBE single point, with a search for lower electronic states, in the DFT code, 5 runs (80 to 81 atoms): 99 to 227 s each on 8 vCPUs (AMD EPYC, AMD EPYC 9755).", "r²SCAN relaxation (80 atoms): 180 s on 8 vCPUs (Intel Xeon).", "rev-vdW-DF2 stresses of the perfect crystal, for its lattice, in the DFT code (3 atoms): 36 s on 16 vCPUs (Intel Xeon).", "rev-vdW-DF2 single point, with a search for lower electronic states, in the DFT code, 2 runs (80 to 81 atoms): 107 to 112 s each on 8 vCPUs (AMD EPYC).", "r²SCAN relaxation (431 atoms): 18 s on one H100.", "rev-vdW-DF2 single point, with a search for lower electronic states, in the DFT code, 2 runs (431 to 432 atoms): 26 to 34 s each on one H100."]}